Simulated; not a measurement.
{"material": "amorphous SiO₂/largely crystalline HfO₂ with an oxide layer of 50% Al and 50% Eu", "family": "dipole layers between amorphous silica and largely crystalline hafnia", "design": {"dopant": "Eu", "codopant": "Al", "share": 50}, "added_cations_1e14_per_cm2": {"Al": 3.63, "Eu": 3.63}, "method": "Learned potentials made this structure. NEP89 quenched the two films, and PET-MAD relaxed them, and then, with every mass set to 25 u, melted the middle of the stack at 5000 K, held it at 3200 K for 4.5 ps, cooled it to 1400 K in 9 ps and then to 100 K, and relaxed it. r²SCAN in VASP at 420 eV (PAW, Γ point, dipole correction) then relaxed it for up to 12 steps, towards 0.12 eV/Å. Atoms tagged 0 stayed where the potentials put them, and those tagged 2 moved as one body. A threshold shift is the vacuum step of a blank, which is the same stack with a layer of HfO₂, less this stack's. The learned potential is poor for open 4f shells, so it melted Y in place of Eu, and only the DFT relaxation tells the two apart. There Eu is trivalent, with its 4f electrons held in the core, so their levels are left out of the gap. Our DFT code has no PAW file of Eu, Gd or Yb with 4f in the core, so VASP calculated these cells. The undoped ones are our DFT code's.", "check_against_measurements": "This method missed its check: for six elements, differences between mean shifts were 0.32 V off, where 0.25 was allowed and predicting no change gives 0.44. That supports a large change's direction, and not its size. The other quantities are unchecked. Measured with Al alone, in other stacks: +40 mV for each 10¹⁴/cm² (Suarez-Segovia et al., IEEE Electron Device Letters), and +0.12 V for 0.56 nm of its oxide (Zheng et al., IEEE Transactions on Electron Devices, 2022). No measured shift was compared for Eu.", "limits": "There is no silicon channel, gate metal or fixed charge, and the layer was put at the interface by hand. The potentials have no explicit long-range electrostatics. PET-MAD's energies favour large dipoles more than r²SCAN's do, so it probably exaggerates differences between layers. The slab's free faces can set its gap. The melt's height is fixed by an assumed volume for each oxide, which the added thickness mostly repeats.", "note": "This is one small glass. Its step scatters from glass to glass by 0.6 to 1.2 V, depending on the layer, so only the mean of many is a prediction. A state's shares are of its weight inside VASP's PAW spheres, and another division would give other shares.", "zero_of_the_shifts": "The blank only adds HfO₂ to HfO₂, which should shift nothing, yet its vacuum step lies 0.26 ± 0.05 V from that of the stack with no layer, for an unknown cause. So the zero of these shifts is unsure by about that much, and those from the blank were mostly more negative than the measured ones. This layer's mean shift is negative from the blank and positive from the stack with no layer, so the calculation doesn't show which way it moves a threshold.", "threshold_shift_of_all_cells_V": {"mean": -0.202, "standard_error": 0.072, "cells": 128, "mean_from_the_stack_with_no_layer": 0.062}, "r2SCAN": {"vacuum_step_hafnia_less_silica_eV": -1.014, "slab_gap_eV": 4.329, "highest_filled_state_shares": {"O": 0.95, "Si": 0.0, "Hf": 0.02, "Al": 0.01, "Eu": 0.03}, "lowest_empty_state_shares": {"O": 0.18, "Si": 0.01, "Hf": 0.75, "Al": 0.01, "Eu": 0.06}, "threshold_shift_V": -0.844, "largest_force_left_eV_per_angstrom": 0.075, "dopants": {"Al": {"effective_coordination_number": 4.13, "oxygen_bond_angstrom": 1.781, "share_of_its_oxygens_on_Si": 0.23, "share_of_its_oxygens_on_Hf": 0.77}, "Eu": {"effective_coordination_number": 5.72, "oxygen_bond_angstrom": 2.315, "share_of_its_oxygens_on_Si": 0.06, "share_of_its_oxygens_on_Hf": 0.83}}, "Si_O_Si_bridges": 46, "oxygens_on_one_Si": 4, "O_O_bonds": 0}, "structure_from_the_learned_potentials": {"cell_angstrom": [10.5, 10.5, 29.0], "elements": "O O Si O Si O O O O O Si Si O O O O O O O Si O O Si O O O O O Si O O O O Si O Si O Si O O Si O O O Si O O O Si O Si Si Si Si Si O O O O O O O O O Si Si Si Si O Si O Si Hf O O O Hf Hf O O O O O O Hf Hf O O O O O O O O O O O O O O O Hf Hf O O Hf Hf O O Hf Hf O O O Hf O O Hf Hf Hf O Hf O O O O O Hf O O Hf Hf O Hf O O O O Hf Hf O O Hf Hf O O O O O O O O Al Al Eu O O Al Eu O Al Eu Eu O", "tags": "00010011011110000011101100110101000001010110010010111111110011111000000011221221212122212111122122222211211112222122112211212112221121111212111211111111111111111111", "positions_angstrom": [[3.497, 2.172, 6.273], [4.709, 10.22, 8.6], [0.591, 2.062, 8.635], [7.452, 2.558, 9.392], [2.102, 1.363, 6.283], [1.678, 7.81, 5.175], [0.845, 2.147, 10.212], [2.996, 3.638, 11.017], [9.574, 1.588, 8.291], [8.636, 0.374, 10.437], [6.846, 4.008, 9.77], [9.346, 5.148, 11.403], [5.594, 3.892, 10.784], [1.025, 2.388, 5.618], [9.637, 4.157, 6.366], [4.038, 8.484, 5.827], [7.383, 0.137, 8.242], [5.687, 0.768, 6.433], [4.676, 8.194, 10.872], [4.242, 4.615, 11.357], [10.241, 5.901, 10.251], [10.448, 8.305, 8.908], [4.565, 1.016, 9.593], [7.994, 4.713, 10.657], [1.365, 6.654, 7.556], [8.922, 6.267, 7.987], [8.296, 7.647, 10.245], [2.324, 7.835, 9.829], [2.509, 8.99, 5.933], [8.974, 9.077, 12.388], [2.26, 10.498, 5.408], [3.174, 1.113, 10.432], [4.19, 7.248, 8.204], [8.236, 1.189, 9.11], [9.948, 6.637, 5.64], [6.011, 10.142, 7.574], [7.526, 5.428, 5.946], [3.854, 7.296, 9.799], [5.747, 3.474, 6.348], [4.395, 7.576, 13.651], [4.978, 2.168, 6.888], [8.956, 6.356, 12.453], [10.009, 3.854, 12.144], [4.911, 2.234, 8.531], [9.001, 5.64, 6.495], [6.713, 7.763, 12.419], [5.216, 6.1, 6.308], [1.629, 1.094, 7.832], [0.027, 2.495, 12.892], [0.963, 3.523, 7.995], [5.17, 8.282, 12.419], [9.481, 7.028, 9.3], [5.728, 0.732, 12.372], [2.218, 2.262, 11.086], [8.227, 7.703, 11.876], [3.983, 5.804, 10.306], [4.272, 5.081, 12.876], [1.598, 2.182, 12.597], [6.573, 4.87, 8.401], [2.074, 9.091, 7.486], [7.302, 0.6, 12.744], [5.682, 0.89, 10.756], [9.8, 1.081, 12.615], [5.039, 1.89, 13.204], [8.658, 0.138, 12.013], [6.244, 4.941, 6.794], [4.938, 7.596, 6.836], [1.471, 7.997, 8.481], [6.199, 8.6, 7.108], [1.042, 6.544, 5.957], [1.518, 5.007, 5.673], [0.704, 3.779, 6.393], [9.942, 8.93, 19.699], [7.74, 2.837, 19.189], [6.332, 6.524, 22.01], [9.832, 4.001, 21.82], [6.158, 3.963, 19.663], [8.082, 5.408, 22.302], [8.078, 9.288, 23.756], [10.144, 2.132, 19.356], [6.332, 3.999, 21.818], [6.136, 5.18, 17.996], [2.832, 6.523, 22.011], [9.724, 7.938, 17.489], [4.582, 5.409, 22.302], [1.08, 0.161, 22.288], [8.085, 6.849, 23.822], [8.163, 8.001, 19.856], [9.831, 1.28, 22.002], [3.198, 8.207, 17.797], [9.885, 5.325, 18.242], [10.025, 10.328, 18.207], [4.61, 7.914, 19.882], [4.579, 9.288, 23.759], [4.582, 6.848, 23.825], [4.498, 0.615, 16.104], [6.329, 9.252, 21.806], [4.58, 4.035, 23.771], [9.832, 6.526, 22.0], [4.58, 1.593, 23.816], [9.832, 9.255, 21.804], [6.333, 7.998, 23.392], [4.6, 6.702, 18.166], [4.702, 10.452, 20.099], [2.832, 9.249, 21.805], [9.664, 4.009, 19.748], [8.385, 1.136, 18.35], [1.98, 2.939, 18.055], [10.249, 2.641, 14.5], [1.081, 5.409, 22.3], [9.832, 7.996, 23.387], [1.082, 4.035, 23.772], [1.081, 1.592, 23.818], [7.966, 5.172, 20.164], [2.832, 7.998, 23.393], [2.831, 1.276, 22.0], [9.45, 2.937, 16.895], [4.787, 1.172, 18.124], [9.832, 2.742, 23.4], [6.331, 2.741, 23.398], [4.482, 2.74, 19.506], [1.153, 1.105, 18.489], [8.08, 4.035, 23.774], [1.044, 4.773, 20.212], [2.83, 3.999, 21.817], [8.047, 5.291, 16.26], [4.301, 6.795, 16.019], [4.58, 0.16, 22.286], [1.077, 6.848, 23.822], [6.331, 1.276, 22.004], [4.965, 2.405, 15.121], [2.863, 4.141, 19.579], [8.081, 1.593, 23.82], [2.948, 9.114, 19.661], [8.197, 0.021, 20.106], [4.568, 5.263, 20.14], [1.174, 7.916, 19.493], [1.08, 9.287, 23.758], [1.383, 2.982, 16.02], [8.081, 0.162, 22.287], [8.536, 0.588, 16.211], [2.901, 5.518, 18.175], [6.379, 9.138, 19.66], [2.831, 2.742, 23.396], [5.325, 4.537, 15.206], [6.255, 7.955, 17.965], [5.66, 2.765, 17.159], [1.014, 0.988, 16.438], [1.143, 10.4, 20.192], [3.066, 2.996, 15.176], [7.186, 2.87, 15.164], [0.718, 4.921, 16.013], [6.606, 4.228, 16.363], [4.551, 5.911, 14.439], [1.251, 6.856, 17.42], [1.496, 8.437, 15.732], [5.028, 9.842, 12.846], [9.605, 4.665, 16.632], [3.589, 8.872, 15.695], [6.531, 0.21, 18.245], [8.718, 2.157, 15.468], [8.001, 6.634, 18.161], [10.211, 9.628, 16.118], [2.959, 0.232, 18.347]]}, "structure_after_r2SCAN": {"cell_angstrom": [10.5, 10.5, 29.0], "elements": "O O Si O Si O O O O O Si Si O O O O O O O Si O O Si O O O O O Si O O O O Si O Si O Si O O Si O O O Si O O O Si O Si Si Si Si Si O O O O O O O O O Si Si Si Si O Si O Si Hf O O O Hf Hf O O O O O O Hf Hf O O O O O O O O O O O O O O O Hf Hf O O Hf Hf O O Hf Hf O O O Hf O O Hf Hf Hf O Hf O O O O O Hf O O Hf Hf O Hf O O O O Hf Hf O O Hf Hf O O O O O O O O Al Al Eu O O Al Eu O Al Eu Eu O", "tags": "00010011011110000011101100110101000001010110010010111111110011111000000011221221212122212111122122222211211112222122112211212112221121111212111211111111111111111111", "positions_angstrom": [[3.497, 2.172, 6.273], [4.709, 10.22, 8.6], [0.591, 2.062, 8.635], [7.45, 2.561, 9.373], [2.102, 1.363, 6.283], [1.678, 7.81, 5.175], [0.896, 2.13, 10.202], [3.059, 3.607, 10.97], [9.574, 1.588, 8.291], [8.706, 0.42, 10.443], [6.882, 4.021, 9.766], [9.41, 5.164, 11.367], [5.634, 3.955, 10.779], [1.025, 2.388, 5.618], [9.637, 4.157, 6.366], [4.038, 8.484, 5.827], [7.383, 0.137, 8.242], [5.687, 0.768, 6.433], [4.756, 8.228, 10.79], [4.258, 4.633, 11.344], [10.288, 5.926, 10.215], [10.448, 8.305, 8.908], [4.608, 1.009, 9.589], [8.066, 4.699, 10.626], [1.365, 6.654, 7.556], [8.922, 6.267, 7.987], [8.312, 7.655, 10.226], [2.336, 7.865, 9.828], [2.509, 8.99, 5.933], [9.138, 9.098, 12.335], [2.26, 10.498, 5.408], [3.23, 1.067, 10.436], [4.19, 7.248, 8.204], [8.236, 1.189, 9.11], [9.948, 6.637, 5.64], [6.011, 10.142, 7.574], [7.526, 5.428, 5.946], [3.861, 7.314, 9.791], [5.747, 3.474, 6.348], [4.5, 7.609, 13.521], [4.978, 2.168, 6.888], [9.009, 6.374, 12.416], [10.137, 3.882, 12.053], [4.911, 2.234, 8.531], [9.001, 5.64, 6.495], [6.814, 7.912, 12.378], [5.216, 6.1, 6.308], [1.629, 1.094, 7.832], [0.148, 2.549, 12.842], [0.963, 3.523, 7.995], [5.255, 8.355, 12.326], [9.491, 7.033, 9.283], [5.82, 0.762, 12.33], [2.287, 2.234, 11.049], [8.324, 7.748, 11.854], [3.953, 5.83, 10.314], [4.262, 5.101, 12.856], [1.694, 2.128, 12.559], [6.573, 4.87, 8.401], [2.074, 9.091, 7.486], [7.367, 0.503, 12.723], [5.763, 0.884, 10.713], [9.823, 1.159, 12.686], [5.232, 1.999, 13.107], [8.76, 0.157, 12.013], [6.244, 4.941, 6.794], [4.938, 7.596, 6.836], [1.471, 7.997, 8.481], [6.199, 8.6, 7.108], [1.042, 6.544, 5.957], [1.518, 5.007, 5.673], [0.704, 3.779, 6.393], [10.317, 9.223, 19.495], [8.117, 3.091, 19.061], [6.734, 6.796, 21.782], [10.234, 4.273, 21.593], [6.552, 4.233, 19.459], [8.484, 5.68, 22.075], [8.48, 9.56, 23.528], [10.551, 2.412, 19.154], [6.734, 4.271, 21.591], [6.499, 5.438, 17.778], [3.234, 6.795, 21.784], [10.106, 8.222, 17.284], [4.984, 5.681, 22.074], [1.482, 0.433, 22.06], [8.487, 7.121, 23.595], [8.53, 8.31, 19.648], [10.233, 1.552, 21.774], [3.588, 8.472, 17.624], [10.296, 5.556, 18.008], [10.402, 10.608, 18.006], [4.987, 8.185, 19.702], [4.981, 9.56, 23.532], [4.984, 7.12, 23.598], [4.886, 0.89, 15.958], [6.731, 9.524, 21.579], [4.982, 4.307, 23.544], [10.234, 6.798, 21.773], [4.982, 1.865, 23.589], [10.234, 9.526, 21.577], [6.735, 8.27, 23.165], [4.962, 6.952, 18.008], [5.082, 10.72, 19.894], [3.234, 9.521, 21.578], [10.061, 4.278, 19.536], [8.769, 1.42, 18.188], [2.368, 3.187, 17.855], [10.508, 2.829, 14.428], [1.483, 5.681, 22.073], [10.234, 8.268, 23.16], [1.484, 4.307, 23.545], [1.483, 1.864, 23.591], [8.368, 5.45, 19.938], [3.234, 8.27, 23.165], [3.233, 1.547, 21.773], [9.69, 3.179, 16.786], [5.17, 1.434, 17.967], [10.234, 3.014, 23.172], [6.733, 3.013, 23.171], [4.878, 3.015, 19.313], [1.531, 1.355, 18.288], [8.482, 4.306, 23.547], [1.437, 5.043, 19.998], [3.232, 4.271, 21.589], [8.423, 5.52, 16.008], [4.478, 6.93, 15.896], [4.982, 0.431, 22.059], [1.479, 7.119, 23.595], [6.733, 1.548, 21.776], [5.335, 2.643, 14.983], [3.253, 4.387, 19.39], [8.483, 1.864, 23.593], [3.322, 9.382, 19.457], [8.611, 0.297, 19.916], [4.971, 5.527, 19.933], [1.547, 8.215, 19.289], [1.482, 9.559, 23.531], [1.77, 3.212, 15.844], [8.483, 0.434, 22.059], [8.804, 0.84, 16.094], [3.29, 5.761, 18.028], [6.746, 9.405, 19.455], [3.233, 3.013, 23.169], [5.683, 4.773, 15.019], [6.582, 8.236, 17.751], [6.058, 3.019, 16.989], [1.372, 1.257, 16.248], [1.533, 10.675, 19.984], [3.448, 3.28, 15.024], [7.493, 3.094, 14.925], [1.064, 5.108, 15.766], [6.971, 4.489, 16.158], [4.662, 6.0, 14.352], [1.655, 7.097, 17.176], [1.862, 8.706, 15.496], [5.036, 9.906, 12.803], [9.962, 4.876, 16.419], [3.971, 9.13, 15.46], [6.91, 0.492, 18.097], [8.991, 2.39, 15.355], [8.381, 6.901, 17.946], [10.522, 9.879, 15.859], [3.34, 0.501, 18.158]]}, "run_times": ["melt and quench of 2 cells with the learned potential PET-MAD, 64 runs (164 atoms): 2,429 to 6,359 s each on 4 vCPUs (AMD EPYC, Intel Xeon).", "r²SCAN relaxation in VASP, 128 runs (164 atoms): 1,006 to 4,947 s each on 16 vCPUs (AMD EPYC, Intel Xeon).", "HSE06 single point in VASP, 4 runs (164 atoms): 1,212 to 1,855 s each on 16 vCPUs (AMD EPYC)."]}